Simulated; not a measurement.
{"formula": "Cs2NiP2S6", "space_group": "P2_1/c", "property": "magnetic ordering temperature, exchange couplings and magnons", "method": {"name": "r²SCAN+rVV10 fit to collinear orders' energies, with a classical Monte Carlo", "program": "The DFT code and UppASD 6.0.2", "known_error": "On insulators in our tests, it came within a quarter of the measured ordering temperature for 8 of 17, and was mostly too high."}, "notes": ["The couplings are from the energies of collinear orders, with the relaxed crystal held. 13 runs were made, in cells of up to 44 atoms. The k-meshes have 8 to 16 points.", "The magnons are from linear spin-wave theory without anisotropy.", "The Curie–Weiss temperature is much rougher than an ordering temperature, and can have the wrong sign where couplings compete.", "A coupling's neighbours are the number of such pairs that an atom of its first site has, on average.", "With the same couplings, quantum spins S would have mean-field and Curie–Weiss temperatures (S + 1)/S times as large as these classical ones.", "For Cr, Mn, Fe and Ni, r²SCAN's couplings are about 1.2 to 2.2 times too strong (judging by Alaei et al., arXiv:2504.15764). Classical spins order too low, which partly hides that in the temperature.", "The remaining notes are on the crystal's structure and ground state.", "Without a U, the gap in r²SCAN+rVV10 of a compound with moments on an open d shell can be several times too narrow.", "r²SCAN+rVV10 can choose the wrong magnetic order, or give one to a crystal that really has none."], "values": {"neel_temperature_K": 4.7, "mean_field_temperature_K": 7.0, "curie_weiss_temperature_K": -9.2, "model_keeps_the_order": true, "magnon_bandwidth_meV": 2.1, "fastest_magnon_speed_km_per_s": 1.9, "slowest_magnon_speed_km_per_s": 0.82, "mean_spins_with_what_they_induce_μB": {"Ni": 2.0}, "chief_couplings": [{"pair": "Ni–Ni", "distance_Å": 5.91, "neighbours": 2, "spins": "opposed", "J_meV": -0.17}, {"pair": "Ni–Ni", "distance_Å": 7.62, "neighbours": 2, "spins": "opposed", "J_meV": -0.54}, {"pair": "Ni–Ni", "distance_Å": 7.87, "neighbours": 4, "spins": "parallel", "J_meV": -0.08}, {"pair": "Ni–Ni", "distance_Å": 8.03, "neighbours": 4, "spins": "opposed", "J_meV": -0.17}, {"pair": "Ni–Ni", "distance_Å": 9.36, "neighbours": 2, "spins": "parallel", "J_meV": 0.02}]}, "structure": {"cell": {"a": 5.913, "b": 12.642, "c": 9.361, "beta": 125.67}, "sites": [["Cs", "4e", 0.2935, 0.1722, 0.5298], ["Ni", "2a", 0, 0, 0], ["P", "4e", 0.3306, 0.539, 0.3783], ["S", "4e", 0.0196, 0.0689, 0.7619], ["S", "4e", 0.2068, 0.658, 0.4628], ["S", "4e", 0.4827, 0.0757, 0.2386]], "relaxed_in": "r²SCAN+rVV10", "starting_structure": "a measured one from the Crystallography Open Database"}, "ground_state": {"method": "r²SCAN+rVV10", "program": "dft", "energy_above_hull_meV_per_atom": 0, "magnetic_order": "antiferromagnetic"}, "notes_on_the_results": {"notes": ["They are fitted to E = −Σ J e·e over pairs of unit vectors, so a positive J favours parallel spins. There are 5 couplings, out to 9.4 Å, which take in those of longer bonds. The fit misses the energies by 0.01 meV per spin, where those energies span 2.1 meV per spin.", "All of one atom's couplings add up to: Ni +1.80 meV. In such a sum each counts as positive where it favours this order. In the model, parallel spins lie 2.1 meV per spin above this order, with the structure held.", "In the model this order is stable against every small turn, so no spiral, canting or other order lies lower."]}, "run_times": {"this_property": ["r²SCAN+rVV10 single point, 13 runs (spin-polarised): from 11 s (22 atoms, 16 k-points) to 30 s (44 atoms, 12 k-points) on 16 vCPUs (AMD EPYC), summing to 4.2 min.", "UppASD, classical Heisenberg Monte Carlo temperature scan with the model's ground state and spin waves (4 spins and 28 couplings per cell, supercells of some thousands of spins): 19 s on 16 vCPUs (AMD EPYC).", "Together these used 73 vCPU-minutes."]}}